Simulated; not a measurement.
{"formula": "Li2AgAsSe4", "space_group": "I-4", "property": "spin–orbit splittings at the band edges", "method": {"name": "r²SCAN with spin–orbit coupling", "program": "dft", "known_error": "In our tests on 11 semiconductors with no atom heavier than tellurium, r²SCAN's split-off energies were typically 5% under the measured ones (in Carrier and Wei, arXiv:cond-mat/0403409), while its gaps are usually too narrow, and its spin splittings have had only one test against measurement (Sakano et al., arXiv:1205.3005)."}, "notes": ["The bands, and so the gap, were made self-consistent with spin–orbit coupling, with no atom moved.", "Coordinates of k are in the reciprocal axes of the conventional cell.", "The remaining notes are on the crystal's structure and ground state.", "r²SCAN+rVV10 puts Cu's and Ag's filled d levels too high, so such a compound's gap is typically 0.6 to 1.1 eV too narrow, and can close."], "structure": {"cell": {"a": 5.911, "c": 11.142}, "sites": [["Li", "2a", 0, 0, 0], ["Li", "2c", 0, 0.5, 0.25], ["Ag", "2b", 0, 0, 0.5], ["As", "2d", 0, 0.5, 0.75], ["Se", "8g", 0.2209, 0.2627, 0.8705]], "relaxed_in": "r²SCAN+rVV10", "starting_structure": "a calculated one from the Alexandria database"}, "values": {"r²SCAN_gap_without_the_coupling_eV": 1.24, "r²SCAN_gap_with_the_coupling_eV": 1.16, "valence_top_at": "Γ", "conduction_bottom_at": "near k = (0.5, 0.5, 0.04)", "valence_split_off_energy_eV": 0.25, "valence_spin_splitting_meV": 0, "valence_spin_splitting_coefficient_α_eV_Å": "under 0.05", "conduction_spin_splitting_meV": 5, "conduction_spin_splitting_coefficient_α_eV_Å": 0.1}, "ground_state": {"method": "r²SCAN+rVV10", "program": "dft", "energy_above_hull_meV_per_atom": 53, "magnetic_order": "none"}, "notes_on_the_results": {"notes": ["Without the coupling, the valence edge at Γ has three levels within 66 meV. With it, the second pair of levels there lies 24 meV lower than the first, and the third 267 meV lower. That fits one threefold level which the crystal field has split, with a split-off energy of 248 meV, though the levels' orbitals weren't examined.", "Without the coupling, the conduction edge isn't a threefold level that lies clear of the other bands, so it gets no split-off energy.", "Spins at the valence edge: the band's two branches lie within 1 meV of each other. Near Γ they have no splitting that is linear in k, or one with a coefficient under 0.05 eV Å. The fit gives about 0.027, which is too small to be resolved here.", "Spins at the conduction edge: the band's two branches lie 4.8 meV apart. The edge lies 0.023 Å⁻¹ from the zone-boundary point k = (0.5, 0.5, 0), where time reversal makes them meet, and 1.2 meV lower than the band there. Near that point they part by 2αk, with a linear coefficient α of 0.10 eV Å across [1 −1 0] and next to nothing along it. The spins mix Rashba's pattern with a radial one. Their component along any one axis makes up at most 55% of their squared length, with each direction of k weighted by its splitting squared. Rashba's pattern makes up 18% of the spins' squared length, with the same weights."]}, "run_times": {"this_property": ["r²SCAN single point, 2 runs (8 atoms): 8 s (4×4×4 k-mesh) and 14 s (200 k-points) on 4 vCPUs (Intel Xeon).", "r²SCAN single point with band energies, 2 runs (8 atoms, 4×4×4 k-mesh): 11 s (bands at 19 k-points) and 20 s (bands at 63 k-points) on 4 vCPUs (Intel Xeon).", "r²SCAN+SOC single point with band energies (8 atoms, 4×4×4 k-mesh, with a search for the band edges over many further k-points): 14 s on 16 vCPUs (AMD EPYC).", "Together these used 7.3 vCPU-minutes."]}}